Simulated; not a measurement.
{"property": "how strain changes a point defect's energies", "host": "zinc-blende GaSb", "formula": "GaSb", "defect": "Te on a site of Sb paired with a vacancy of Ga", "symbol": "Te_Sb–v_Ga", "method": "Plane-wave PAW DFT, in a supercell of 256 sites with one k-point away from Γ, Gaussian smearing of 0.01 eV and no symmetry, at 0 K and without vibrations, dispersion or spin–orbit coupling. Each charge starts from its own lowest site, structure and spin, which a search of many sites, rebonded shapes and random moves had found in r²SCAN and HSE06, without strain and with an older build. HSE06 relaxed the atoms to 0.005 eV/Å without strain, and to 0.01 at each strain of the series. DD-r²SCAN and r²SCAN each moved the atoms again, without strain. Each method has its own lattice and elastic constants, and its cutoff's middle is 390 eV in HSE06, 450 eV in DD-r²SCAN and 450 eV in r²SCAN. DD-r²SCAN is a dielectric-dependent global hybrid on r²SCAN, whose 6.5% of exact exchange is the inverse of r²SCAN's optical permittivity. Each relaxed cell was searched for lower electronic states, with an open shell's net spin held. A strained one starts from the unstrained structure and magnetic order, so another form may come lower under strain. Dipoles come from the stress less the perfect supercell's, averaged over the defect's own symmetry. Charged formation energies have Kumagai and Oba's correction, with r²SCAN's static permittivity and its slope in the strain. Their dipoles take the band edge's own slope, in place of the program's estimated offset.", "known_error": "Against measurements, and as a share of their mean size, HSE06 missed the volumes of 12 dopants in Si, Ge, GaAs and diamond by 20% on average, the pressure shifts of 16 levels in Si, Ge, GaAs and InP by 19%, and the traceless dipoles of 6 defects in Si and diamond by 26%, with every clear sign right. Most of those levels' shifts are largely the band's own. No other host was checked, and so no oxide or nitride.", "definitions": "Strain and stress are positive in tension. The conventional cell's a lies along x and its b in the plane of x and y, and tensors are listed as xx, yy, zz, yz, xz and xy. The elastic dipole is minus the formation energy's slope in the strain, with the atoms' chemical potentials fixed. The relaxation volume is that energy's slope in the pressure, where 1 Å³ is 6.24 meV/GPa. It's the crystal's change of volume at a fixed number of sites. An atom's listed neighbours are only its nearest, and may leave out bonds that are over about a tenth longer. So these volumes and the series leave out the new site that a vacancy's atom may take elsewhere, which its formation volume and enthalpy would include. A charged defect's values depend on where its electrons go, and have the Fermi level tied to the valence band's top unless they name the conduction band. Where a strain splits either edge, dipoles and slopes take its mean, while the series takes the highest valence state and the lowest conduction one. Under biaxial strain the crystal is a film on the named plane with a free face, and under uniaxial stress a bar along the named direction with free sides, both by linear elasticity. Slopes are for the printed orientation under each equivalent plane or direction. The series takes at each sign the one that lowers the energy most, as if the defect could turn. Each charge is oriented and turned by itself, so the difference of two charges' printed slopes needn't be a level's.", "notes": ["In HSE06 a first series tipped the charge 0 into a form that is 0.04 eV lower even without strain, and all its values are for that form.", "At a uniaxial strain of -1% in HSE06, the charge 0 may have changed its form, as an atom moved 0.22 Å and its spin moved."], "host_crystal": {"space_group": "F-43m", "a_b_c_Å": {"HSE06": [6.141, 6.141, 6.141], "DD-r²SCAN": [6.122, 6.122, 6.122], "r²SCAN": [6.132, 6.132, 6.132]}, "volume_per_atom_Å3": {"HSE06": 28.94, "DD-r²SCAN": 28.68, "r²SCAN": 28.82}, "bulk_modulus_GPa": {"HSE06": 54, "DD-r²SCAN": 55, "r²SCAN": 54}, "elastic_constants_in_HSE06_GPa": {"C11": 87, "C12": 37, "C44": 44}, "band_gap_eV": {"HSE06": 0.73, "DD-r²SCAN": 0.73, "r²SCAN": 0.42}, "gap_under_pressure_meV_per_GPa": {"HSE06": 153.1, "DD-r²SCAN": 145.1, "r²SCAN": 141.1}, "dipole_to_add_per_unit_charge_for_the_conduction_band_in_HSE06_eV": [8.2, 8.2, 8.2, 0.0, 0.0, 0.0]}, "states": [{"charge": 0, "net_spin_μB": 0, "structure_in_HSE06": {"point_group_within_0.04_Å": "m", "in_words": "One Te has 3 Ga at 2.69 to 2.70 Å, and lies on a site of Sb, which in the perfect crystal has 4 neighbours at a mean 2.66 Å. A site of Ga, which in the perfect crystal has 4 neighbours at a mean 2.66 Å, is empty, with 3 Sb at 2.30 to 2.44 Å and 1 Te at 2.56 Å from its middle. The host's other largest moves are Sb by 0.37 Å. The largest moments, in μB, are 0.27 on Sb and -0.26 on Sb.", "nearest_atoms_Å": ["Te -0.73 0.74 0.74", "Sb -0.54 -2.10 -2.10", "Sb 2.15 0.62 -2.17", "Sb 2.16 -2.17 0.63", "Ga 0.69 2.35 2.35", "Ga -2.35 2.34 -0.71", "Ga -2.35 -0.71 2.34"]}, "Bader_charges_and_volumes_in_HSE06": "Te -0.55 e and 42.0 Å³; the perfect host's Ga +0.44 e and 20.6 Å³; the perfect host's Sb -0.44 e and 37.3 Å³", "elastic_dipole_eV": {"HSE06": [-6.3, -5.6, -5.6, 3.1, -2.3, -2.3], "DD-r²SCAN": [-6.3, -5.6, -5.6, 2.9, -2.4, -2.4], "r²SCAN": [-6.3, -5.8, -5.8, 2.9, -2.4, -2.4]}, "relaxation_volume_Å3": {"HSE06": -17.4, "DD-r²SCAN": -16.9, "r²SCAN": -17.9}, "slopes_of_the_formation_energy": {"meV_per_%_of_biaxial_strain": {"(0 0 1), (0 1 0)": {"HSE06": 72, "DD-r²SCAN": 71, "r²SCAN": 72}, "(1 0 0)": {"HSE06": 59, "DD-r²SCAN": 58, "r²SCAN": 62}}, "meV_per_%_of_strain_under_uniaxial_stress": {"[1 1 0], [1 0 1]": {"HSE06": 59, "DD-r²SCAN": 59, "r²SCAN": 60}, "[1 -1 0], [1 0 -1]": {"HSE06": 11, "DD-r²SCAN": 10, "r²SCAN": 10}, "[0 1 1]": {"HSE06": -3, "DD-r²SCAN": -2, "r²SCAN": 1}, "[0 1 -1]": {"HSE06": 60, "DD-r²SCAN": 58, "r²SCAN": 60}}}}, {"charge": -1, "net_spin_μB": 1, "structure_in_HSE06": {"point_group_within_0.04_Å": "m", "in_words": "One Te has 3 Ga at 2.69 to 2.70 Å, and lies on a site of Sb, which in the perfect crystal has 4 neighbours at a mean 2.66 Å. A site of Ga, which in the perfect crystal has 4 neighbours at a mean 2.66 Å, is empty, with 3 Sb at 2.32 to 2.44 Å and 1 Te at 2.56 Å from its middle. The host's other largest moves are Sb by 0.35 Å and Sb by 0.35 Å. The largest moments, in μB, are 0.32 on Sb.", "nearest_atoms_Å": ["Te 0.74 -0.74 0.74", "Sb -2.05 -0.58 -2.13", "Sb -2.05 2.13 0.57", "Sb 0.62 2.17 -2.17", "Ga 2.33 -2.36 -0.71", "Ga 2.33 0.71 2.36", "Ga -0.71 -2.35 2.34"]}, "Bader_charges_and_volumes_in_HSE06": "Te -0.55 e and 41.6 Å³", "elastic_dipole_eV": {"HSE06": [-7.6, -5.6, -5.6, 0.8, 2.6, -2.6], "DD-r²SCAN": [-7.5, -5.4, -5.4, 0.9, 2.6, -2.6], "r²SCAN": [-7.5, -5.5, -5.5, 0.9, 2.6, -2.6]}, "relaxation_volume_Å3": {"HSE06": -18.6, "DD-r²SCAN": -17.8, "r²SCAN": -18.5}, "relaxation_volume_with_the_Fermi_level_at_the_conduction_band_Å3": {"HSE06": -43.1, "DD-r²SCAN": -41.0, "r²SCAN": -41.1}, "slopes_of_the_formation_energy": {"meV_per_%_of_biaxial_strain": {"(0 0 1), (0 1 0)": {"HSE06": 84, "DD-r²SCAN": 83, "r²SCAN": 83}, "(1 0 0)": {"HSE06": 47, "DD-r²SCAN": 45, "r²SCAN": 46}}, "meV_per_%_of_strain_under_uniaxial_stress": {"[1 1 0], [1 0 -1]": {"HSE06": 68, "DD-r²SCAN": 67, "r²SCAN": 67}, "[1 -1 0], [0 1 1], [1 0 1]": {"HSE06": 14, "DD-r²SCAN": 13, "r²SCAN": 14}, "[0 1 -1]": {"HSE06": 31, "DD-r²SCAN": 31, "r²SCAN": 31}}}}, {"charge": -2, "net_spin_μB": 0, "structure_in_HSE06": {"point_group_within_0.04_Å": "3m", "in_words": "One Te has 3 Ga at 2.69 Å, and lies on a site of Sb, which in the perfect crystal has 4 neighbours at a mean 2.66 Å. A site of Ga, which in the perfect crystal has 4 neighbours at a mean 2.66 Å, is empty, with 3 Sb at 2.32 Å and 1 Te at 2.56 Å from its middle. The host's other largest moves are Sb by 0.34 Å, Sb by 0.34 Å and Sb by 0.34 Å.", "nearest_atoms_Å": ["Te 0.74 -0.74 0.74", "Sb -2.08 -0.60 -2.08", "Sb 0.59 2.08 -2.08", "Sb -2.08 2.08 0.59", "Ga 2.34 -2.34 -0.72", "Ga -0.72 -2.34 2.34", "Ga 2.34 0.72 2.34"]}, "Bader_charges_and_volumes_in_HSE06": "Te -0.54 e and 41.0 Å³", "elastic_dipole_eV": {"HSE06": [-6.2, -6.2, -6.2, -0.2, 0.2, -0.2], "DD-r²SCAN": [-6.0, -6.0, -6.0, -0.2, 0.2, -0.2], "r²SCAN": [-6.1, -6.1, -6.1, -0.2, 0.2, -0.2]}, "relaxation_volume_Å3": {"HSE06": -18.5, "DD-r²SCAN": -17.6, "r²SCAN": -18.2}, "relaxation_volume_with_the_Fermi_level_at_the_conduction_band_Å3": {"HSE06": -67.6, "DD-r²SCAN": -64.1, "r²SCAN": -63.4}, "slopes_of_the_formation_energy": {"meV_per_%_of_biaxial_strain": {"(0 0 1), (0 1 0), (1 0 0)": {"HSE06": 72, "DD-r²SCAN": 69, "r²SCAN": 70}}, "meV_per_%_of_strain_under_uniaxial_stress": {"[1 1 0], [1 0 -1], [0 1 1]": {"HSE06": 37, "DD-r²SCAN": 35, "r²SCAN": 36}, "[1 -1 0], [0 1 -1], [1 0 1]": {"HSE06": 32, "DD-r²SCAN": 32, "r²SCAN": 32}}}}], "levels": [{"transition": "(0/-1)", "notes": ["In r²SCAN it lies outside the gap."], "above_the_valence_band_eV": {"HSE06": 0.05, "DD-r²SCAN": 0.06, "r²SCAN": -0.02}, "growth_of_its_distance_from_the_valence_band_meV_per_GPa": {"HSE06": -8, "DD-r²SCAN": -5, "r²SCAN": -4}, "growth_of_its_distance_from_the_conduction_band_meV_per_GPa": {"HSE06": 161, "DD-r²SCAN": 150, "r²SCAN": 145}}, {"transition": "(-1/-2)", "above_the_valence_band_eV": {"HSE06": 0.25, "DD-r²SCAN": 0.25, "r²SCAN": 0.15}, "growth_of_its_distance_from_the_valence_band_meV_per_GPa": {"HSE06": 1, "DD-r²SCAN": 1, "r²SCAN": 2}, "growth_of_its_distance_from_the_conduction_band_meV_per_GPa": {"HSE06": 152, "DD-r²SCAN": 144, "r²SCAN": 139}}], "agreement_of_the_methods": "Each of the defect's volumes and slopes has 3 methods. Of the 21 that aren't close to zero, they agree on every sign, and their range is a median 5% of the largest size. They agree on the order of the charges' volumes.", "series_in_HSE06": {"hydrostatic_pressure": {"volume_change_%": [-1.5, 0.0, 1.5], "pressure_GPa": [0.83, 0.0, -0.77], "band_gap_eV": [0.858, 0.734, 0.612], "charge_0": {"change_in_formation_energy_meV": [-98, 0, 77], "mean_distance_from_Te_to_its_3_nearest_Ga_Å": [2.686, 2.697, 2.707], "mean_distance_from_an_empty_site_of_Ga_to_its_neighbours_Å": [2.382, 2.433, 2.49]}, "charge_-1": {"change_in_formation_energy_meV": [-104, 0, 85], "mean_distance_from_Te_to_its_3_nearest_Ga_Å": [2.683, 2.693, 2.704], "mean_distance_from_an_empty_site_of_Ga_to_its_neighbours_Å": [2.368, 2.41, 2.453]}, "charge_-2": {"change_in_formation_energy_meV": [-104, 0, 86], "mean_distance_from_Te_to_its_3_nearest_Ga_Å": [2.68, 2.691, 2.702], "mean_distance_from_an_empty_site_of_Ga_to_its_neighbours_Å": [2.346, 2.38, 2.415]}, "(0/-1)_above_the_valence_band_eV": [0.043, 0.049, 0.057], "(-1/-2)_above_the_valence_band_eV": [0.248, 0.248, 0.25]}, "biaxial_strain_on_(0 0 1)_unless_another_is_named": {"strain_%": [-2.0, -1.0, 0.0, 1.0, 2.0], "stress_GPa": [-2.0, -0.96, 0.0, 0.9, 1.73], "volume_change_per_unit_strain": 1.16, "band_gap_eV": [0.836, 0.788, 0.734, 0.565, 0.399], "rise_of_the_valence_top_beyond_its_mean_slope_meV": [84, 40, 0, 73, 143], "what_spin–orbit_coupling_would_add_to_that_rise_meV": [4, 1, 0, -33, -59], "charge_0": {"plane": ["(0 0 1)", "(0 0 1)", null, "(1 0 0)", "(1 0 0)"], "change_in_formation_energy_meV": [-245, -102, 0, 34, 35], "mean_distance_from_Te_to_its_3_nearest_Ga_Å": [2.683, 2.69, 2.697, 2.706, 2.714], "mean_distance_from_an_empty_site_of_Ga_to_its_neighbours_Å": [2.362, 2.398, 2.433, 2.467, 2.491]}, "charge_-1": {"plane": ["(0 0 1)", "(0 0 1)", null, "(1 0 0)", "(1 0 0)"], "change_in_formation_energy_meV": [-353, -160, 0, -36, -86], "mean_distance_from_Te_to_its_3_nearest_Ga_Å": [2.676, 2.684, 2.693, 2.701, 2.71], "mean_distance_from_an_empty_site_of_Ga_to_its_neighbours_Å": [2.345, 2.373, 2.41, 2.439, 2.472]}, "charge_-2": {"change_in_formation_energy_meV": [-350, -162, 0, -83, -176], "mean_distance_from_Te_to_its_3_nearest_Ga_Å": [2.674, 2.683, 2.691, 2.7, 2.708], "mean_distance_from_an_empty_site_of_Ga_to_its_neighbours_Å": [2.331, 2.355, 2.38, 2.407, 2.438]}, "(0/-1)_above_the_valence_band_eV": [-0.059, -0.009, 0.049, -0.021, -0.072], "notes": ["At -2%, -1%, +1% and +2%, (0/-1) lies in the valence band, so the charge 0 isn't stable in the gap there, though the supercell holds it."], "(-1/-2)_above_the_valence_band_eV": [0.251, 0.246, 0.248, 0.201, 0.158]}, "uniaxial_stress_along_[1 1 0]_unless_another_is_named": {"strain_%": [-1.0, 0.0, 1.0], "stress_GPa": [-0.93, 0.0, 0.88], "volume_change_per_unit_strain": 0.56, "band_gap_eV": [0.717, 0.734, 0.653], "rise_of_the_valence_top_beyond_its_mean_slope_meV": [61, 0, 34], "what_spin–orbit_coupling_would_add_to_that_rise_meV": [-27, 0, -6], "charge_0": {"direction": ["[0 1 -1]", null, "[0 1 1]"], "change_in_formation_energy_meV": [-131, 0, -7], "mean_distance_from_Te_to_its_3_nearest_Ga_Å": [2.689, 2.697, 2.699], "mean_distance_from_an_empty_site_of_Ga_to_its_neighbours_Å": [2.379, 2.433, 2.452]}, "charge_-1": {"direction": ["[1 1 0]", null, "[1 -1 0]"], "change_in_formation_energy_meV": [-160, 0, -24], "mean_distance_from_Te_to_its_3_nearest_Ga_Å": [2.687, 2.693, 2.695], "mean_distance_from_an_empty_site_of_Ga_to_its_neighbours_Å": [2.387, 2.41, 2.424]}, "charge_-2": {"direction": ["[1 1 0]", null, "[1 -1 0]"], "change_in_formation_energy_meV": [-164, 0, -40], "mean_distance_from_Te_to_its_3_nearest_Ga_Å": [2.685, 2.691, 2.693], "mean_distance_from_an_empty_site_of_Ga_to_its_neighbours_Å": [2.368, 2.38, 2.393]}, "(0/-1)_above_the_valence_band_eV": [0.02, 0.049, 0.032], "(-1/-2)_above_the_valence_band_eV": [0.245, 0.248, 0.233]}}, "run_times": ["HSE06 relaxation and search for lower states of the perfect supercell, in the DFT code (256 atoms): 101 s on one H100.", "HSE06 relaxation and search for lower states, in the DFT code, 6 runs (255 atoms): 112 to 356 s each on one H100.", "HSE06 relaxations and searches for lower states under strain of the perfect supercell, in the DFT code, 7 runs (256 atoms): 193 to 389 s each on one H100.", "HSE06 relaxations and searches for lower states under strain, in the DFT code, 4 runs (255 atoms): 808 to 2,450 s each on one H100.", "DD-r²SCAN relaxation and search for lower states of the perfect supercell, in the DFT code (256 atoms): 137 s on one H100.", "DD-r²SCAN relaxation and search for lower states, in the DFT code, 3 runs (255 atoms): 144 to 296 s each on one H100.", "r²SCAN relaxation and search for lower states of the perfect supercell, in the DFT code (256 atoms): 336 s on 32 vCPUs (Intel Xeon).", "r²SCAN relaxation and search for lower states, in the DFT code, 3 runs (255 atoms): 546 to 2,509 s each on 32 vCPUs (AMD EPYC 9755)."]}